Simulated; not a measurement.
{"formula": "C9H11NO4S", "space_group": "P2_1", "property": "band gap", "method": {"name": "HSE06, without phonons or spin–orbit coupling, but for the values that name the coupling", "program": "dft", "known_error": "In our tests on crystals of molecules or rare-gas atoms, HSE06's gap was 2 to 4.6 eV narrower than our G₀W₀'s and 3.8 narrower than one measured band gap, though 0.3 above one edge of absorption."}, "notes": ["HSE06's band edges were sought on its k-mesh, at points where the ground state's bands lie at or near their edges, and where its own levels pointed to a narrower gap. So a place that symmetry doesn't fix is usually taken from those bands, and is only rough.", "Coordinates of k are in the reciprocal axes of the conventional cell."], "values": {"band_gap_eV": 5.16, "gap_type": "indirect", "valence_top_at": "zone-boundary point k = (0.5, 0.5, −0.5)", "conduction_bottom_at": "zone-boundary point k = (0.5, 0, 0)", "least_direct_gap_eV": 5.26, "least_direct_gap_at": "near k = (0.43, 0, −0.3)", "band_gap_with_spin_orbit_eV": 5.16}, "structure": {"cell": {"a": 9.62, "b": 4.896, "c": 10.539, "beta": 100.78}, "sites": [["C", "2a", 0.0386, 0, 0.1344], ["C", "2a", 0.1302, 0.107, 0.5876], ["C", "2a", 0.1743, 0.1084, 0.4691], ["C", "2a", 0.1934, 0.9318, 0.685], ["C", "2a", 0.2643, 0.1304, 0.1015], ["C", "2a", 0.2809, 0.9328, 0.447], ["C", "2a", 0.3004, 0.7574, 0.6619], ["C", "2a", 0.345, 0.7558, 0.5437], ["C", "2a", 0.3831, 0.3323, 0.1412], ["H", "2a", -0.0137, 1.0092, 0.0335], ["H", "2a", 0.0341, 0.5636, 0.8044], ["H", "2a", 0.0476, 0.2456, 0.6044], ["H", "2a", 0.0772, 0.7933, 0.1587], ["H", "2a", 0.126, 0.2486, 0.3941], ["H", "2a", 0.1639, 0.9358, 0.7793], ["H", "2a", 0.3163, 0.9328, 0.3553], ["H", "2a", 0.3525, 0.5236, 0.0907], ["H", "2a", 0.3937, 0.3767, 0.2444], ["H", "2a", 0.4279, 0.6173, 0.5277], ["H", "2a", 0.4321, 0.8676, 0.9412], ["O", "2a", 0.1553, 0.1899, 0.1588], ["O", "2a", 0.2642, 0.9396, 0.0284], ["O", "2a", 0.2766, 0.4398, 0.854], ["O", "2a", 0.4754, 0.3597, 0.7358], ["N", "2a", 0.4865, 0.7355, 0.893], ["S", "2a", 0.3837, 0.5434, 0.7884]], "relaxed_in": "r²SCAN+rVV10", "starting_structure": "a measured one from the Crystallography Open Database"}, "ground_state": {"method": "r²SCAN+rVV10", "program": "dft", "energy_above_hull_meV_per_atom": 233, "band_gap_eV": 4.33, "magnetic_order": "none"}, "notes_on_the_results": {"notes": ["Spin–orbit coupling doesn't change the gap in r²SCAN on this structure, and so is taken not to change HSE06's.", "The remaining notes are on the crystal's structure and ground state.", "Its volume ends 8% smaller than in the measured structure from which it began. The calculation leaves out thermal and zero-point expansion."]}, "run_times": {"this_property": ["HSE06 single point with band energies (52 atoms, 12 k-points, bands at 9 k-points): 50 s on 16 vCPUs (AMD EPYC).", "r²SCAN single point, 2 runs (52 atoms): 10 s (24 k-points) and 20 s (80 k-points) on 16 vCPUs (AMD EPYC).", "r²SCAN single point with band energies, 3 runs (52 atoms, 24 k-points): from 19 s (bands at 29 k-points) to 28 s (bands at 57 k-points) on 16 vCPUs (AMD EPYC), summing to 72 s.", "r²SCAN+SOC single point with band energies (52 atoms, 24 k-points, with a search for the band edges over many further k-points): 2.1 min on 16 vCPUs (AMD EPYC).", "Together these used 74 vCPU-minutes.", "Of these, the runs added for a study of the band edges with spin–orbit coupling (methods run: r²SCAN, r²SCAN+SOC) used 61 vCPU-minutes.", "A calculation may also rest on runs that weren't added for it."]}}